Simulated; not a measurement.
{"material": "ScNi on InGaP₂(001)", "family": "metallic compounds on III–V and II–VI semiconductors", "design": {"semiconductor": "InGaP2", "face": "(001)", "contact": "ScNi"}, "name": "ScNi on InGaP₂(001)", "semiconductor": "InGaP2", "semiconductor_face": "(001)", "contact": "ScNi", "contact_structure": "relaxed from COD 1523178", "contact_space_group": "Pm-3m", "spin": "none, so any magnetic order is left out", "terminating_element": null, "segregated_element": null, "method": "Periodic cells of alternating semiconductor and contact, each with two interfaces and its own orientation of the contact, which takes the strain. The learned potential PET-MAD chose each cell's endings and arrangement. Our DFT code then relaxed all but the semiconductor's middle in r²SCAN (with that build's own PAW datasets, at 480 eV). That build's own runs of the bulk crystals set its energies and levels against tables of the crystals' lattices, energies of formation and HSE06 band edges. Those tables and the comparison with measurements were made beforehand, with older builds of our DFT code. A barrier joins r²SCAN's Fermi level to the bulk's HSE06 band edges through the electrostatic potential in that middle, with spin–orbit coupling in the valence edge. It and the interface energy are means of the cell's two interfaces. The interface energy is against the bulk semiconductor and the strained contact, whose strain energy is the learned potential's, at the chemical potentials given, which are in the middle of any range that is left free, and against the pure element for any added atoms. That with no reservoir has each cell at the potentials that favour it least, of those that the two crystals allow with the difference between the two mixed elements held as given. A relaxation has settled once its forces are under 0.12 eV/Å and the next step promises under 0.03 eV, or once they are under 0.35 eV/Å and two steps have gained under 0.03 eV.", "check_against_measurements": {"summary": "This method failed its comparison with measurements on such contacts. Against 47 published barriers of cleanly laid contacts on III–V crystals, nearly all pure metals and two on an antimony-covered face, it was 0.30 eV off (root mean square), and 0.19 eV too low on average. The difference between two contacts on one crystal was 0.22 eV off, which is worse than the 0.17 eV of predicting none, though the difference between two semiconductors under one metal did beat that. These compounds, the ordered alloys and interface energies are unchecked. So these values are this method's, and aren't known to be a real contact's.", "properties": {}}, "notes": ["every interface is clean and at 0 K; the search lets the outer 3 to 4 Å of each crystal mix, which for a reactive metal can take up most or all of the contact, as that may be only 11 Å thick", "the search is short and can miss the lowest arrangement, and the barriers have no image lowering or band bending", "the k-mesh is shifted to leave out the zone's centre, so states at a band's very edge aren't sampled; a negative barrier means that the Fermi level lies in the band, and its size is rough", "VASP supplied the band edges' small steps from the k-mesh to the true extrema, and the spin–orbit shift", "the two mixed elements' chemical potentials differ as the energies of formation of InP and GaP do, or as nearly as the contact allows", "InGaP₂ is an ordered crystal, which stands for the alloy with equal parts"], "caution": "Some of these results are doubtful; see the notes after them.", "electron_barrier_eV": 0.54, "hole_barrier_eV": 1.2, "hse06_band_gap_eV": 1.73, "interface_energy_J_per_m2": -1.29, "interface_energy_with_no_reservoir_J_per_m2": -0.85, "values_are": "means over the cells", "cells_without_a_result": 0, "barrier_standard_error_eV": 0.35, "barrier_standard_error_is": "from the difference between a cell's two interfaces", "chemical_potentials_against_the_elements_eV": {"In": -0.35, "Ga": -0.64, "P": -0.35, "Sc": -0.49, "Ni": -0.49}, "cells": [{"contact_face": "(100)", "contact_strains_percent": [0.5, 0.5], "area_angstrom2": 80.1, "formula": "Ga20In20Ni32P47Sc36", "electron_barrier_eV": 0.54, "hole_barrier_eV": 1.2, "interface_energy_J_per_m2": -1.29, "rough_electron_barriers_at_the_semiconductors_upper_and_lower_faces_from_the_field_in_its_middle_eV": [0.19, 0.89], "k_mesh": [4, 4, 1], "largest_force_eV_per_angstrom": 0.105, "relaxation_settled": true, "thickest_mixed_layer_angstrom": 3.9, "contact_atoms": 68, "contact_atoms_over_3.6_angstrom_from_the_semiconductors": 23, "structure_from_the_learned_potential": {"lattice_angstrom": [[4.002, 8.004, 0.0], [-8.004, 4.002, 0.0], [0.882, 3.36, 37.389]], "species": ["Sc", "Sc", "Sc", "Sc", "Sc", "Sc", "Sc", "Sc", "Ni", "Ni", "Ni", "Ni", "Ni", "Ni", "P", "P", "Ni", "Ni", "P", "P", "Sc", "Sc", "Sc", "Sc", "Sc", "Sc", "Sc", "P", "P", "P", "In", "In", "In", "In", "In", "P", "P", "P", "P", "P", "Ga", "Ga", "Ga", "Ga", "Ga", "P", "P", "P", "P", "P", "In", "In", "In", "In", "In", "P", "P", "P", "P", "P", "Ga", "Ga", "Ga", "Ga", "Ga", "P", "P", "P", "P", "P", "In", "In", "In", "In", "In", "P", "P", "P", "P", "P", "Ga", "Ga", "Ga", "Ga", "Ga", "P", "P", "P", "P", "P", "In", "In", "In", "In", "In", "P", "P", "P", "P", "P", "Sc", "Sc", "Ga", "Ga", "Ga", "Sc", "Ni", "Sc", "Ni", "Sc", "P", "Ga", "Ga", "Ni", "P", "Ni", "Ni", "P", "Ni", "P", "Ni", "Ni", "P", "Sc", "Sc", "Sc", "Sc", "Sc", "Sc", "Sc", "Sc", "Ni", "Ni", "Ni", "Ni", "Ni", "Ni", "Ni", "Ni", "Sc", "Sc", "Sc", "Sc", "Sc", "Sc", "Sc", "Sc", "Ni", "Ni", "Ni", "Ni", "Ni", "Ni", "Ni", "Ni"], "cartesian_positions_angstrom": [[-1.816, 6.605, -16.553], [-2.449, 9.677, -16.458], [0.112, 0.46, -16.472], [1.05, 7.739, -16.29], [-0.247, 3.668, -16.314], [2.489, 5.046, -16.275], [-3.721, 2.736, -16.007], [-4.836, 5.947, -15.857], [-2.247, 4.544, -15.099], [-1.502, 1.819, -14.927], [-0.962, 8.214, -14.713], [-6.057, 3.979, -14.77], [-0.113, 5.759, -14.633], [-3.667, 8.154, -14.707], [0.677, 1.99, -14.364], [-3.736, 10.466, -14.342], [2.062, 6.666, -14.126], [1.671, 4.056, -13.936], [0.976, 8.74, -13.776], [-3.964, 4.249, -13.763], [-2.49, 6.441, -13.374], [-1.363, 10.158, -12.959], [-0.96, 3.654, -12.896], [-0.62, 0.334, -12.621], [-5.56, 5.824, -12.572], [0.357, 6.667, -12.196], [-4.387, 9.029, -12.269], [1.371, 4.032, -11.528], [-2.02, 8.066, -11.369], [-6.492, 3.914, -11.154], [-1.907, 2.07, -10.216], [-1.96, 5.494, -10.162], [2.112, 6.475, -9.862], [-6.14, 6.064, -9.608], [-1.986, 9.956, -9.584], [-0.02, 6.024, -8.447], [-3.908, 5.987, -8.431], [-3.827, 2.012, -8.387], [-4.054, 9.977, -8.2], [-0.178, 2.026, -8.238], [-3.968, 4.012, -7.063], [-3.993, 7.932, -6.995], [-0.012, 0.023, -6.938], [-0.002, 4.061, -7.029], [0.0, 7.999, -7.08], [-5.966, 4.002, -5.726], [1.998, 3.986, -5.72], [1.965, 7.992, -5.702], [-1.997, 4.028, -5.716], [-1.979, 8.006, -5.73], [-2.001, 10.005, -4.164], [-6.003, 6.003, -4.164], [2.001, 6.003, -4.164], [-2.001, 2.001, -4.164], [-2.001, 6.003, -4.164], [0.0, 10.005, -2.616], [-4.002, 6.003, -2.616], [-4.002, 10.005, -2.616], [0.0, 2.001, -2.616], [0.0, 6.003, -2.616], [-4.002, 4.002, -1.308], [-4.002, 8.004, -1.308], [0.0, 0.0, -1.308], [0.0, 4.002, -1.308], [0.0, 8.004, -1.308], [-6.003, 4.002, -0.0], [2.001, 4.002, -0.0], [2.001, 8.004, -0.0], [-2.001, 4.002, -0.0], [-2.001, 8.004, -0.0], [-2.001, 10.005, 1.549], [-6.003, 6.003, 1.549], [2.001, 6.003, 1.549], [-2.001, 2.001, 1.549], [-2.001, 6.003, 1.549], [0.0, 10.005, 3.098], [-4.002, 6.003, 3.098], [-4.002, 10.005, 3.098], [0.0, 2.001, 3.098], [0.0, 6.003, 3.098], [-4.002, 4.002, 4.406], [-4.002, 8.004, 4.406], [0.0, 0.0, 4.406], [0.0, 4.002, 4.406], [0.0, 8.004, 4.406], [-5.983, 3.946, 5.705], [2.009, 3.974, 5.694], [1.993, 8.004, 5.721], [-2.014, 4.091, 5.744], [-2.008, 7.964, 5.768], [-6.052, 5.979, 7.185], [2.03, 5.944, 7.207], [-2.002, 2.069, 7.198], [-1.932, 9.959, 7.297], [-2.074, 6.024, 7.435], [0.049, 6.045, 8.846], [-0.014, 1.785, 8.801], [-3.957, 10.102, 8.9], [-4.183, 5.919, 9.025], [-3.844, 2.072, 9.076], [2.027, 7.862, 9.664], [-6.033, 4.087, 9.746], [0.11, 3.784, 10.035], [-4.843, 7.914, 10.134], [-2.615, 3.785, 10.5], [-0.91, 5.931, 11.343], [-4.147, 5.555, 11.438], [-0.482, 9.19, 11.54], [1.589, 4.936, 11.715], [-3.758, 10.028, 11.555], [-2.827, 7.57, 11.668], [-0.046, 0.703, 11.87], [-6.308, 6.563, 12.038], [1.792, 7.529, 12.125], [-5.238, 3.603, 12.202], [-0.577, 2.952, 12.586], [-3.08, 3.655, 12.845], [-2.375, 1.513, 13.085], [-4.589, 7.733, 13.167], [2.527, 5.93, 13.545], [-2.084, 8.438, 13.526], [-2.85, 10.988, 13.692], [-0.942, 4.855, 13.653], [0.202, 7.212, 14.338], [-2.895, 6.203, 14.514], [-5.685, 5.107, 14.504], [-0.651, 10.196, 14.704], [3.256, 8.222, 14.776], [1.255, 3.933, 14.717], [-1.776, 3.019, 15.186], [-3.745, 9.147, 15.346], [-3.808, 4.224, 16.326], [1.178, 8.895, 16.414], [0.362, 2.056, 16.457], [-2.607, 11.274, 16.319], [-1.566, 8.019, 16.2], [-0.694, 5.253, 16.047], [1.913, 6.202, 16.054], [-4.775, 6.937, 16.313], [-0.675, 10.113, 17.803], [0.195, 7.015, 17.914], [3.228, 7.988, 17.86], [-3.538, 9.041, 18.3], [-2.738, 6.1, 17.887], [-1.629, 3.169, 18.066], [1.374, 4.17, 17.837], [-5.701, 5.117, 17.87], [-3.7, 4.071, 19.374], [1.286, 9.1, 19.398], [0.3, 1.992, 19.227], [-2.852, 11.22, 19.504], [-1.714, 7.802, 19.669], [-0.947, 5.16, 19.739], [2.455, 6.044, 19.474], [-4.721, 7.248, 19.724]]}, "structure_relaxed_in_r2scan": {"lattice_angstrom": [[4.002, 8.004, 0.0], [-8.004, 4.002, 0.0], [0.904, 3.333, 37.39]], "species": ["Sc", "Sc", "Sc", "Sc", "Sc", "Sc", "Sc", "Sc", "Ni", "Ni", "Ni", "Ni", "Ni", "Ni", "P", "P", "Ni", "Ni", "P", "P", "Sc", "Sc", "Sc", "Sc", "Sc", "Sc", "Sc", "P", "P", "P", "In", "In", "In", "In", "In", "P", "P", "P", "P", "P", "Ga", "Ga", "Ga", "Ga", "Ga", "P", "P", "P", "P", "P", "In", "In", "In", "In", "In", "P", "P", "P", "P", "P", "Ga", "Ga", "Ga", "Ga", "Ga", "P", "P", "P", "P", "P", "In", "In", "In", "In", "In", "P", "P", "P", "P", "P", "Ga", "Ga", "Ga", "Ga", "Ga", "P", "P", "P", "P", "P", "In", "In", "In", "In", "In", "P", "P", "P", "P", "P", "Sc", "Sc", "Ga", "Ga", "Ga", "Sc", "Ni", "Sc", "Ni", "Sc", "P", "Ga", "Ga", "Ni", "P", "Ni", "Ni", "P", "Ni", "P", "Ni", "Ni", "P", "Sc", "Sc", "Sc", "Sc", "Sc", "Sc", "Sc", "Sc", "Ni", "Ni", "Ni", "Ni", "Ni", "Ni", "Ni", "Ni", "Sc", "Sc", "Sc", "Sc", "Sc", "Sc", "Sc", "Sc", "Ni", "Ni", "Ni", "Ni", "Ni", "Ni", "Ni", "Ni"], "cartesian_positions_angstrom": [[-1.808, 6.628, -16.496], [-2.449, 9.678, -16.418], [0.107, 0.452, -16.472], [1.071, 7.729, -16.271], [-0.28, 3.668, -16.299], [2.477, 5.031, -16.256], [-3.704, 2.751, -16.012], [-4.857, 5.962, -15.876], [-2.261, 4.579, -15.072], [-1.486, 1.783, -14.871], [-0.94, 8.211, -14.702], [-6.093, 3.974, -14.762], [-0.105, 5.723, -14.618], [-3.664, 8.165, -14.701], [0.694, 2.0, -14.382], [-3.753, 10.485, -14.337], [2.064, 6.656, -14.117], [1.661, 4.051, -13.939], [0.974, 8.732, -13.743], [-4.014, 4.283, -13.806], [-2.503, 6.462, -13.378], [-1.39, 10.141, -12.969], [-0.93, 3.617, -12.915], [-0.628, 0.343, -12.592], [-5.602, 5.814, -12.563], [0.36, 6.6, -12.238], [-4.436, 9.04, -12.287], [1.345, 4.004, -11.513], [-2.083, 8.055, -11.368], [-6.478, 3.901, -11.13], [-1.886, 2.061, -10.212], [-1.949, 5.465, -10.183], [2.119, 6.578, -9.866], [-6.118, 6.05, -9.595], [-1.982, 9.93, -9.58], [-0.008, 6.03, -8.457], [-3.883, 5.976, -8.417], [-3.813, 2.004, -8.383], [-4.063, 9.975, -8.208], [-0.16, 2.023, -8.22], [-3.966, 4.004, -7.062], [-3.995, 7.928, -7.002], [-0.004, 0.015, -6.943], [0.009, 4.068, -7.038], [-0.004, 7.99, -7.088], [-5.965, 4.0, -5.716], [2.001, 3.99, -5.71], [1.969, 7.993, -5.698], [-1.991, 4.024, -5.708], [-1.982, 8.008, -5.722], [-2.001, 10.005, -4.164], [-6.003, 6.003, -4.164], [2.001, 6.003, -4.164], [-2.001, 2.001, -4.164], [-2.001, 6.003, -4.164], [0.0, 10.005, -2.616], [-4.002, 6.003, -2.616], [-4.002, 10.005, -2.616], [0.0, 2.001, -2.616], [0.0, 6.003, -2.616], [-4.002, 4.002, -1.308], [-4.002, 8.004, -1.308], [0.0, 0.0, -1.308], [0.0, 4.002, -1.308], [0.0, 8.004, -1.308], [-6.003, 4.002, 0.0], [2.001, 4.002, 0.0], [2.001, 8.004, 0.0], [-2.001, 4.002, 0.0], [-2.001, 8.004, 0.0], [-2.001, 10.005, 1.549], [-6.003, 6.003, 1.549], [2.001, 6.003, 1.549], [-2.001, 2.001, 1.549], [-2.001, 6.003, 1.549], [0.0, 10.005, 3.098], [-4.002, 6.003, 3.098], [-4.002, 10.005, 3.098], [0.0, 2.001, 3.098], [0.0, 6.003, 3.098], [-4.002, 4.002, 4.406], [-4.002, 8.004, 4.406], [0.0, 0.0, 4.406], [0.0, 4.002, 4.406], [0.0, 8.004, 4.406], [-5.984, 3.948, 5.698], [2.014, 3.995, 5.696], [1.993, 7.997, 5.712], [-2.017, 4.091, 5.739], [-2.006, 7.983, 5.767], [-6.037, 5.984, 7.178], [2.057, 5.961, 7.239], [-2.023, 2.058, 7.192], [-1.906, 9.969, 7.329], [-2.067, 6.037, 7.44], [0.062, 6.024, 8.85], [-0.03, 1.78, 8.757], [-3.935, 10.132, 8.945], [-4.188, 5.952, 9.029], [-3.832, 2.063, 9.084], [2.005, 7.85, 9.752], [-6.133, 4.138, 9.755], [0.073, 3.743, 10.042], [-4.794, 7.983, 10.107], [-2.632, 3.8, 10.441], [-0.85, 5.963, 11.352], [-4.119, 5.535, 11.356], [-0.5, 9.247, 11.57], [1.59, 4.881, 11.673], [-3.75, 10.012, 11.675], [-2.851, 7.529, 11.735], [-0.01, 0.692, 11.936], [-6.26, 6.519, 12.025], [1.668, 7.488, 12.149], [-5.175, 3.672, 12.201], [-0.528, 3.033, 12.452], [-3.035, 3.665, 12.804], [-2.3, 1.546, 12.946], [-4.606, 7.728, 13.202], [2.401, 5.881, 13.523], [-2.079, 8.445, 13.541], [-2.735, 11.084, 13.687], [-1.052, 4.802, 13.635], [0.134, 7.165, 14.389], [-2.934, 6.197, 14.531], [-5.746, 5.12, 14.588], [-0.598, 10.187, 14.718], [3.187, 8.161, 14.679], [1.181, 3.919, 14.706], [-1.75, 2.937, 15.166], [-3.757, 9.225, 15.26], [-3.734, 4.194, 16.383], [1.162, 8.884, 16.444], [0.374, 2.013, 16.452], [-2.557, 11.256, 16.346], [-1.672, 8.026, 16.259], [-0.795, 5.228, 16.044], [1.879, 6.138, 16.079], [-4.723, 7.025, 16.346], [-0.688, 10.09, 17.842], [0.197, 6.988, 17.893], [3.259, 7.98, 17.82], [-3.576, 9.01, 18.26], [-2.702, 6.071, 17.925], [-1.652, 3.136, 18.075], [1.326, 4.148, 17.831], [-5.678, 5.127, 17.868], [-3.705, 4.088, 19.412], [1.295, 9.026, 19.392], [0.296, 1.963, 19.25], [-2.832, 11.201, 19.478], [-1.666, 7.848, 19.634], [-0.901, 5.138, 19.766], [2.43, 6.084, 19.443], [-4.717, 7.177, 19.654]]}}], "notes_on_the_results": {"notes": ["in cell 1 the two interfaces together are rich in the semiconductor's anions, as the search could choose among a face's endings and add atoms; a real contact with fewer to draw on could have another barrier", "in its cell the two crystals have mixed, so the interface isn't abrupt: the barrier there is that of the mixed layer found, and not of the contact's own crystal and face, and the interface energy includes the heat of that reaction, as far as this thin cell and short search let it go", "the search could add or remove atoms at the chemical potentials given, as if from a reservoir, and the interface energy includes what that gained; had the two crystals been their only source, with pure elements left over or the alloy's proportions shifted, the same cells would give −0.85 J/m², or less if those elements reacted in turn", "along (001) this ordered alloy is a stack of pure planes, and the search tried only three of each face's four endings, so which parent compound's layer meets the contact, and a surplus of up to a plane, may come from that limit or from only a slight preference"]}, "run_times": ["structure search with the learned potential PET-MAD, 3 runs (155 to 161 atoms): 768 to 811 s each on 16 vCPUs (AMD EPYC).", "r²SCAN relaxation of a contact's cell in our DFT code (155 atoms): 262 s on 16 vCPUs (Intel Xeon).", "r²SCAN single point of a contact's cell in our DFT code (155 atoms): 265 s on 32 vCPUs (Intel Xeon).", "r²SCAN single point of the bulk semiconductor in our DFT code (4 atoms): 4 s on 16 vCPUs (AMD EPYC).", "r²SCAN single points of the bulk references in our DFT code, 5 runs (1 to 4 atoms): 4 to 11 s each on 8 vCPUs (AMD EPYC, Intel Xeon).", "r²SCAN single points of the bulk references in our DFT code, 2 runs (1 to 2 atoms): 3 to 4 s each on 16 vCPUs (AMD EPYC)."]}